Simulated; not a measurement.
{"formula": "SrPtZn6", "space_group": "P4/mmm", "property": "electric field gradients and quadrupole couplings", "method": {"name": "r²SCAN", "program": "dft", "known_error": "These runs use's own PAW data, which differ from the ground state's."}, "notes": ["The gradients are for atoms at rest. Vzz is the tensor's principal value of largest size. A coupling is the size of eQVzz/h, for the isotope's tabulated quadrupole moment Q (Stone, IAEA, INDC(NDS)-0833, 2021). A site's number counts its element's sites in the structure's order.", "Spin–orbit coupling is left out, which can move the gradients at and beside Pt. In our tests it moved some heavy elements' by next to nothing, and Bi's in Bi₂Se₃ by over half.", "We haven't compared a gradient at Pt with measurement, so the known error doesn't cover it."], "caution": "Some of these results are doubtful; see the notes after them.", "structure": {"cell": {"a": 4.353, "c": 7.976}, "sites": [["Sr", "1a", 0, 0, 0], ["Pt", "1b", 0, 0, 0.5], ["Zn", "2h", 0.5, 0.5, 0.1578], ["Zn", "4i", 0, 0.5, 0.3308]], "relaxed_in": "r²SCAN", "starting_structure": "a calculated one from the Alexandria database"}, "values": {"sites": {"Sr": {"Vzz_1e21_V_per_m2": 2.25, "asymmetry": 0.0, "isotope": "87Sr", "quadrupole_coupling_size_MHz": 16.6, "highest_NQR_line_MHz": 2.77}, "Pt": {"Vzz_1e21_V_per_m2": 4.46, "asymmetry": 0.0, "Vzz_axis": "along c"}, "Zn1": {"Vzz_1e21_V_per_m2": 0.8, "asymmetry": 0.0, "isotope": "67Zn", "quadrupole_coupling_size_MHz": 2.36, "highest_NQR_line_MHz": 0.707}, "Zn2": {"Vzz_1e21_V_per_m2": 3.92, "asymmetry": 0.71, "isotope": "67Zn", "quadrupole_coupling_size_MHz": 11.6, "highest_NQR_line_MHz": 3.21}}}, "ground_state": {"method": "r²SCAN", "program": "dft", "energy_above_hull_meV_per_atom": 117, "magnetic_order": "none"}, "notes_on_the_results": {"notes": ["At Pt, a coarser mesh of k-points changes the gradient by 9%.", "By Löwdin's projections in the DFT code, Pt's d orbitals hold 9.43 electrons, and dxy + dx²−y² − (dxz + dyz)/2 − dz² is −0.01, with z along the axis of Vzz. These counts move charge from anions to cations, so they compare only between sites with like neighbours, and to about 0.03 electron. A positive imbalance makes Vzz more positive, but uneven p orbitals, which aren't counted, often outweigh it.", "The gradient at Pt is what is left of large parts that cancel.", "At Sr, Zn1 and Zn2, a coarser mesh of k-points may change the gradient by up to a quarter, or by 0.04 × 10²¹ V/m² where it is small."]}, "run_times": {"this_property": ["r²SCAN single point with electric field gradients (8 atoms, 2,700 k-points): 64 s on 4 vCPUs (Intel Xeon).", "r²SCAN single point with electric field gradients on a coarser k-mesh as a check (8 atoms, 1,210 k-points): 37 s on 4 vCPUs (Intel Xeon).", "r²SCAN single point (8 atoms, 576 k-points): 28 s on 4 vCPUs (Intel Xeon).", "Together these used 8.6 vCPU-minutes."]}}